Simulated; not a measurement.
{"formula": "Mn(AsF6)2", "space_group": "P-1", "property": "lattice thermal conductivity", "of": {"temperature_K": 600}, "method": {"name": "the phonons' Boltzmann equation with three-phonon, four-phonon and isotope scattering but none by spins, and wave-like tunnelling between branches, on forces from r²SCAN+U+rVV10", "program": "The DFT code, phono3py 4.13 and FourPhonon 1.3, with our own scripts for the force constants", "known_error": "In our tests near 300 K, some in PBEsol, crystals that were too anharmonic for this method or had imaginary modes came out at 0.3 to 4 times the measured value."}, "notes": ["The crystal is taken as perfectly ordered, and any mixing of its elements on one kind of site, as in a solid solution, would usually lower the conductivity, and greatly if their masses differ widely.", "The forces are those of the antiferromagnetic state that was calculated, at 0 K. Heat that the spins carry is left out, and so is their scattering of phonons. That scattering would lower the lattice's part, above all where the spins are disordered. In our test at 300 K, MnF₂, MnO and MnTe, and NiO and Fe₂O₃ with a U, came out at 0.7 to 1.4 times their measured conductivities, but Cr₂O₃ at 3.4 times.", "An element's sites are numbered in the order in which the structure lists them.", "Wavevectors q are in the reciprocal axes of the conventional cell.", "The remaining notes are on the crystal's structure and ground state.", "In our tests on five chlorides and bromides, the gap in r²SCAN with a U was up to 1.5 eV too narrow. We have tested no fluoride, whose gap may be several eV too narrow.", "r²SCAN+U+rVV10 can choose the wrong magnetic order, or give one to a crystal that really has none."], "caution": "Some of these results are doubtful; see the notes after them.", "structure": {"cell": {"a": 4.878, "b": 5.328, "c": 8.355, "alpha": 74.46, "beta": 90.01, "gamma": 62.47}, "sites": [["Mn", "1a", 0, 0, 0], ["As", "2i", 0.2532, 0.5111, 0.7355], ["F", "2i", -0.0179, 0.7287, 0.5638], ["F", "2i", -0.0009, 0.7194, 0.8615], ["F", "2i", 0.0724, 0.2804, 0.7907], ["F", "2i", 0.4289, 0.7271, 0.714], ["F", "2i", 0.4888, 0.7264, 0.3593], ["F", "2i", 0.4906, 0.7249, 0.067]], "relaxed_in": "r²SCAN+U+rVV10 (U = 1.7 eV on Mn)", "starting_structure": "a guess, made by putting other elements into another crystal's structure, and relaxing or resizing it with learned potentials"}, "values": {"conductivity_W_per_m_K": null}, "ground_state": {"method": "r²SCAN+U+rVV10", "program": "dft", "energy_above_hull_meV_per_atom": 0, "magnetic_order": "antiferromagnetic"}, "notes_on_the_results": {"notes": ["The conductivity isn't settled, since at 600 K the calculated widths of its phonons are on average 12.7% of their frequencies, and we trust this perturbation theory only up to 8%. Without four-phonon scattering, whose calculated rates are unsure once they are so high, the mean width would be 4.9%. The fitted force constants give no imaginary phonon.", "Much of the heat would pass by tunnelling between modes, which this method overestimates in a crystal of weakly bound layers, chains or molecules. The solution itself came to 0.77 W/(m K), as a mean over directions. That and the figures below may be far off, and count as no values. In our tests, crystals that were too anharmonic mostly came out at 0.4 to 0.9 times their measured conductivities, but CuI at 4 times. The force constants were fitted to the forces in 70 randomly displaced supercells, with Born charges found by perturbation theory with PBEsol+U, on the crystal as relaxed in that, with a U of 3.9 eV on Mn.", "By direction, the solution came to 0.78 W/(m K) along a, 0.87 along b and 0.68 along c, and its principal values are 0.65, 0.78 and 0.89. The lowest lies 1° from the normal to a and b. The lowest isn't settled, since much of it is tunnelling between modes, which this method overestimates across weakly bound layers or chains.", "The heat capacity is 3.14 MJ/(m³ K). In displacements as large as classical thermal motion's, the cubic forces are 21% of the harmonic ones. The strongest bonds set that figure, which says little of a loosely held atom. Over all the modes, most of which carry little heat, the phonons' widths are on average 12.7% of their frequencies, and would be 4.9% without four-phonon scattering. Four-phonon collisions make 37% of the scattering of those that carry the heat.", "Half of the heat is carried by phonons below 39 cm⁻¹, and nine tenths below 379, in a spectrum that reaches 782 and whose widest gap runs from 637 to 719. Half is carried by free paths of over 2.6 nm, in modes that hold 0.86% of the heat capacity. Half is carried by phonons that are faster than 1.7 km/s, and half by those that live longer than 1.4 ps. These medians follow whichever modes still carry the heat, so more scattering can raise them.", "By frequency, in steps of 100 cm⁻¹ from zero, the shares of the heat are 79, 5, 4, 5, 1 and 3%, with 4% above 600. By branch, counted from the lowest at each wavevector, the first 6 carry 24, 26, 24, 2, 1 and 1%, and the other 39 together 22%.", "These are the 8 modes with the largest shares of the heat on this mesh of 495 wavevectors, each with its number of equivalent wavevectors, its frequency, speed and lifetime, and their joint share: branch 3 at q = (0, 1/9, 0), ×2, 30 cm⁻¹, 3.5 km/s, 4.4 ps, 3.0%; branch 3 at q = (1/11, 1/11, 0), ×2, 23 cm⁻¹, 3.4 km/s, 4.7 ps, 2.7%; branch 3 at q = (1/11, −2/99, 0), ×2, 27 cm⁻¹, 3.3 km/s, 3.3 ps, 2.0%; branch 2 at q = (1/11, 1/11, 0), ×2, 16 cm⁻¹, 2.6 km/s, 5.6 ps, 2.0%; branch 2 at q = (1/11, −2/99, 0), ×2, 15 cm⁻¹, 2.1 km/s, 7.7 ps, 1.8%; branch 3 at q = (0, 1/9, 1/5), ×2, 35 cm⁻¹, 3.4 km/s, 2.2 ps, 1.5%; branch 1 at q = (0, 1/9, 0), ×2, 16 cm⁻¹, 2.1 km/s, 5.9 ps, 1.4%; branch 3 at q = (0, 0, 1/5), ×2, 25 cm⁻¹, 2.8 km/s, 2.6 ps, 1.4%. The modes nearest Γ also stand for the longer waves that the mesh misses, so their shares, and those of the lowest frequencies, depend on the mesh. The four-phonon rates are sampled at random, so the lifetime and share of a mode that is scattered mostly that way can be far off.", "It would be 39% higher without four-phonon scattering, the same with one isotope of each element, and the same by relaxation times. Tunnelling between modes gives 64% of it, or 0.49 W/(m K), which is left out of the shares of the heat above. Our own correction for the longest sound waves, which phono3py's mesh samples poorly, gives 5% of the conductivity. In grains of 100 nm, whose walls scatter every phonon, it is 0.76 W/(m K), or 99% as much. That includes 0.49 W/(m K) of tunnelling, which was calculated again with the walls' scattering added to the modes' widths. Of the heat in those grains, tunnelling aside, half is carried below 41 cm⁻¹ and nine tenths below 385, and the lowest three branches carry 72%. Tunnelling isn't calculated again for the mean values without four-phonon scattering and with one isotope of each element, but is held at 0.49 W/(m K).", "By the fitted force constants, the lowest optical mode at Γ is 71 cm⁻¹, with 82% of its kinetic energy on F (18% on F5 and 16% on F4) and 16% on Mn; and the lowest mode of the waves that double the cell, at q = (0, 0, 1/2), is 27 cm⁻¹, with 52% of its kinetic energy on F (11% on F6 and 11% on F2), 33% on As and 15% on Mn. Under 40 cm⁻¹ the fit can be off by tens of cm⁻¹, and can hide a weak instability. A mode can be low because its atoms are heavy, so these shares needn't show which atom is held most loosely.", "At 600 K its phonons are strongly damped. Heat then also shifts their frequencies, which is left out, and can change the value by a third or more.", "A separate calculation of its harmonic spectrum, by frozen waves, found no imaginary mode at its own wavevectors."]}, "run_times": {"this_property": ["Drawing of randomly displaced supercells: 2 s on 4 vCPUs (AMD EPYC).", "r²SCAN+U+rVV10 single point, 74 runs (spin-polarised): from 12 s (90 atoms, 3 k-points) to 1.7 min (150 atoms, 4 k-points) on 16 vCPUs, summing to 56 min.", "PBEsol+U single point (30 atoms, 30 k-points, spin-polarised): 8 s on 16 vCPUs (Intel Xeon).", "PBEsol+U relaxation, 3 runs (30 atoms, spin-polarised): from 13 s (24 k-points, 2 steps) to 54 s (30 k-points, 15 steps) on 16 vCPUs (Intel Xeon), summing to 1.7 min.", "PBEsol+U single point with band energies, 2 runs (30 atoms, 96 k-points, spin-polarised): 23 s (bands at 14 k-points) and 53 s (bands at 69 k-points) on 16 vCPUs.", "PBEsol+U DFPT permittivity and Born charges with their ground state (30 atoms, 24 k-points, further k-points of its own for the field's response, spin-polarised): 71 s on 16 vCPUs (Intel Xeon).", "phono3py and FourPhonon, phonon Boltzmann transport with three-phonon scattering and randomly sampled four-phonon processes, after a fit of force constants to given forces (15 atoms, 495 three-phonon q-points): 9.4 min on 16 vCPUs (AMD EPYC).", "Together these used 19 vCPU-hours."]}}